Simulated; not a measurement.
{"formula": "Ag2Ga3Al6", "space_group": "R-3m", "property": "orbital make-up of the electronic states", "method": {"name": "r²SCAN, with Löwdin's projections of the states", "program": "our DFT code", "known_error": "In our tests on 61 crystals, our DFT code and VASP agreed within 0.05 eV on a centre and 1 point on a share nine times in ten, but another choice of orbitals often changes a share by 10 to 60% of itself, and typically moves a centre by 0.1 eV, or by 0.3 for an early metal's d and 0.7 for a metal's p."}, "notes": ["Our DFT code projects the states on free atoms' orbitals, made orthogonal by Löwdin's method, and our own script averages over energy, so counts and shares are approximate.", "A shell's centre is the mean energy of the middle 80% of its filled states, over all its element's atoms, and its marks are the means around their 10% and 90% points. Its count includes its share of the bonds, so a formally empty shell has one too.", "Energies are from the Fermi level, and states are counted down to −12 eV, or −17 for Ga 4s, Ga 4p and Al 3p. A shell may have gaps between its marks, so its centre is a mean and needn't be a level. Weight in a distant band can pull a mark far out, and the centre too.", "Densities of states are of both spins, and are converged to about 5%, except beside narrow peaks and in dips. Those at the Fermi level are averaged over about 0.1 eV, so beside a steep edge they take in its tail.", "The rest of the states lies in shells that aren't named, such as most elements' outer s, or in no orbital, as between the atoms. Most metals' empty p shells aren't projected on, so their neighbours' counts and shares take in part of that weight."], "structure": {"cell": {"a": 2.923, "c": 73.457}, "sites": [["Ag", "6c", 0, 0, 0.4549], ["Ga", "3a", 0, 0, 0], ["Ga", "6c", 0, 0, 0.2722], ["Al", "6c", 0, 0, 0.0915], ["Al", "6c", 0, 0, 0.1817], ["Al", "6c", 0, 0, 0.3641]], "relaxed_in": "r²SCAN", "starting_structure": "a calculated one from the Alexandria database"}, "values": {"filled_shells": {"Ag 4d": {"electrons_per_atom": 9.8, "centre_eV": -5.82, "lower_mark_eV": -7.1, "upper_mark_eV": -4.4}, "Ga 4s": {"electrons_per_atom": 1.2, "centre_eV": -5.61, "lower_mark_eV": -10.6, "upper_mark_eV": -1.1}, "Ga 4p": {"electrons_per_atom": 2.0, "centre_eV": -4.51, "lower_mark_eV": -9.5, "upper_mark_eV": -0.8}, "Al 3p": {"electrons_per_atom": 2.1, "centre_eV": -4.49, "lower_mark_eV": -9.0, "upper_mark_eV": -0.9}}, "states_at_the_fermi_level_per_eV_per_atom": 0.36, "mean_states_per_eV_per_atom_in_ranges_from_the_fermi_level": {"−1.5 to 0 eV": 0.33, "−0.3 to 0 eV": 0.36, "0 to 0.3 eV": 0.32, "0 to 1.5 eV": 0.34}, "shares_at_the_fermi_level_percent": {"Al 3p": 37, "Ga 4p": 22, "Ga 4s": 9, "Ag 4d": 3, "the rest": 29}, "states_at_the_fermi_level_per_eV_per_atom_of_its_element": {"Ag 4d": 0.056, "Ga 4s": 0.12, "Ga 4p": 0.29, "Al 3p": 0.24}}, "ground_state": {"method": "r²SCAN", "program": "our DFT code", "energy_above_hull_meV_per_atom": 56, "magnetic_order": "none"}, "notes_on_the_results": {"notes": ["Within 1.5 eV of the Fermi level the density of states, per eV and atom and averaged over about 0.1 eV, is highest (0.38) at +1.20 eV. Within 1.5 eV of the Fermi level it is lowest (0.29) at +0.45 eV."]}, "run_times": {"this_property": ["Our DFT code, r²SCAN single point with density of states (11 atoms, 14×14×14 k-mesh, 26×26×26 k-mesh for the density of states): 96 s on 16 vCPUs (AMD EPYC)."]}}